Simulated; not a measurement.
{"formula": "NbVO4", "space_group": "P2/c", "property": "altermagnetism and spin splitting", "method": {"name": "r²SCAN+U (U = 1 eV on V)", "program": "dft", "known_error": "Its classing of a given order agreed with a second analysis for all 137 antiferromagnets in our tests, so it is as sure as the calculated order and structure."}, "notes": ["The remaining notes are on the crystal's structure and ground state.", "In our tests on oxides, the gap in r²SCAN with a U missed measured ones by 0.5 eV on average, and was about as often too wide as too narrow.", "r²SCAN+U can choose the wrong magnetic order, or give one to a crystal that really has none."], "structure": {"cell": {"a": 4.655, "b": 5.588, "c": 5.044, "beta": 91.82}, "sites": [["Nb", "2e", 0, 0.1814, 0.25], ["V", "2f", 0.5, 0.6566, 0.25], ["O", "4g", 0.2245, 0.1164, 0.5816], ["O", "4g", 0.2696, 0.3831, 0.0891]], "relaxed_in": "r²SCAN+U (U = 1 eV on V)", "starting_structure": "a calculated one from the Open Quantum Materials Database"}, "values": {"is_altermagnet": false, "largest_spin_moment_within_a_sphere_μB": 1.51}, "ground_state": {"method": "r²SCAN+U", "program": "dft", "energy_above_hull_meV_per_atom": 0, "magnetic_order": "antiferromagnetic"}, "notes_on_the_results": {"notes": ["In the calculated order, spins are opposed in all of the V–V pairs at 3.07 Å. The real crystal's pattern can be another.", "It isn't an altermagnet, since a translation takes one spin's atoms to the other's, which makes the two spins' bands the same at every k-point. None of the orders that were searched is one."]}}